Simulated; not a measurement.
{"film": "amorphous In–Ga–Zn oxide (In:Ga:Zn = 2:2:1)", "defect": "one added H", "method": "Plane-wave PAW DFT in VASP 6.6.1, with the potentials In_d, Ga_d_GW, Zn, O and H, at 450 eV, in a periodic amorphous cell of about 72 metal atoms, made self-consistent at the one k-point (¼, ¼, ¼). Each run begins with a rough one in PBEsol, which in a charged cell gives a BRMIX warning, as it starts from neutral atoms. Every run is a single point at a structure that r²SCAN relaxed in our DFT code, in a cell that a learned potential had quenched. A defect's structure is a minimum from a search about one site. It needn't be the lowest there, nor its charge the stable one. The cell has one defect for about 100 O, and a uniform background cancels any charge. Its O are matched to the perfect film's by the least movement, which also names any vacant site, and a distance from the defect is from the nearest of that site and its H. r²SCAN and LAK are meta-GGAs, and HSE06 is a screened hybrid. A quadrupole coupling, as NMR sees it, is C_Q = eQV_zz/h, where V_zz is the largest principal value in size of the electric field gradient at the nucleus, with the atoms at rest and no spin. η is that tensor's asymmetry, from 0 to 1, and near 1 the sign of C_Q means little. Q is 2.85783 for ²H, −25.58 for ¹⁷O, 772 for ¹¹⁵In, 107 for ⁷¹Ga and 122 for ⁶⁷Zn, in mb (Pyykkö, Mol. Phys. 116, 1328, 2018), the last good to 8%. The cores are frozen, so their polarisation is left out. The atoms described are any H, any hydroxyl's O, the nearest metal to any H on metal and, where electrons are trapped, the nearby metal or pair of metals whose spheres gain most s electrons in r²SCAN. Beside an H, those must also match the metals that hold the electrons in our DFT code. If that leaves no O or no metal, the most changed one is added, which is that within 4 Å whose 1s level the defect moves most, up or down. In, Ga and Zn count as bonded to O within 2.65, 2.35 and 2.5 Å, and to H within 2.45, 2.2 and 2.25, and H to O within 1.3.", "film's_making": "The film is modelled by 8 cubic, periodic and stoichiometric cells of 168 atoms, with no surface and no hydrogen of their own. A learned potential cooled each from a melt, at 10 K/ps from 1,900 to 700 K, at no pressure. r²SCAN relaxed the cells to zero pressure, though a cube keeps a shear stress of about 1 GPa, and aged them: it put a vacancy (neutral, and +2) or a proton at each O, or a hydride beside each metal atom, relaxed, undid that and relaxed again, and kept any form that was over 0.04 eV lower with no O–O or metal–metal bond. A wider search can still find lower ones. A sputtered or ALD film isn't made so, and its structure may differ.", "known_errors": "Against PySCF's r²SCAN with all electrons in 11 small molecules, the gradients at In, Ga and Zn were on average 10 to 12% too small with the usual potentials, and 2 to 4% with semicore ones, which free the next s and p shells. With either they were about 4% too small at O, and 3% too large at H. In four cells of amorphous InGaZnO₄, semicore potentials raised In's by 10%, Ga's by 9% and Zn's by 4%. No value here is corrected for that. In five defects' cells with the usual potentials, a cutoff of 600 eV or four k-points moved an element's in r²SCAN by under 1% on average. No larger cell was tried, and no second code has repeated a film.", "lab_check": "Against seven measured couplings of Zn, Ga and O in crystalline oxides and hydroxides, r²SCAN's median miss was 20%, which misses our bar of 15%, LAK's 20% and HSE06's 18%. r²SCAN's were 20 to 26% too small at three Ga, 43% at the one Zn, and up to 17% too large at three O. With semicore potentials, which we tried afterwards, its median miss was 18%. We found none at In or H, or in a film.", "series": "Quadrupole couplings: added H atoms in amorphous In–Ga–Zn oxide (In:Ga:Zn = 2:2:1)", "cell": {"name": "cell 3, site 160", "atoms_with_no_defect": "In28 Ga28 Zn14 O98", "side_Å": 12.84, "film's_density_g/cm³": 5.88}, "charge": "−1", "hydrogen_is": "H on metal", "atoms_within_4_Å_of_the_defect_or_described_below,_by_their_numbers_in_this_cell,_xyz_in_Å": "H 168: 0.00 0.00 0.00; Ga 31: -0.92 -0.10 -1.52; In 26: 1.79 0.87 -0.36; O 71: 0.82 0.53 -2.24; O 128: -2.35 -0.60 -0.38; O 160: -1.05 1.95 -1.24; O 95: 1.62 0.97 1.70; O 101: 2.36 -1.27 0.01; O 153: -0.22 -2.02 -1.75; In 25: -2.04 -0.42 1.74; O 155: -0.51 -1.77 2.17; In 7: 1.53 -0.99 2.37; Ga 48: 1.60 -2.12 -1.48; O 109: -1.41 1.46 2.45; In 8: 0.38 2.47 2.42; Ga 54: 0.16 2.66 -2.50; O 75: 1.75 2.99 -1.20; O 131: -2.08 -0.36 -3.09; Ga 53: -2.53 2.91 -0.79; Zn 67: -2.94 -2.63 -0.34", "about_this_form": ["This form came from a search for H on metal, which usually isn't the lowest at this charge: in r²SCAN a hydroxyl beside a metal–metal bond is often lower."], "nuclei": [{"nucleus": "²H of atom 168", "is": "an H on metal", "neighbours_(and_how_many_O_each_metal_has)": "Ga at 1.78 Å (5 O), In at 2.02 Å (5 O); nearest O at 2.44 and 2.45 Å", "C_Q_MHz": {"r²SCAN": 0.034, "LAK": 0.035, "HSE06": 0.035}, "η": {"r²SCAN": 0.99, "LAK": 1.0, "HSE06": 0.98}}, {"nucleus": "¹⁷O of atom 160", "is": "the most changed O within 4 Å", "neighbours_(and_how_many_O_each_metal_has)": "Ga at 1.82 Å (4 O), Ga at 1.88 Å (6 O), Ga at 2.07 Å (5 O)", "from_the_defect_Å": 2.54, "in_the_perfect_film": "Ga at 1.85 Å (4 O), Ga at 1.87 Å (5 O), Ga at 2.07 Å (5 O)", "moved_from_there_Å": 0.09, "in_the_perfect_film_in_r²SCAN": {"C_Q_MHz": 5.34, "η": 0.14}, "C_Q_MHz": {"r²SCAN": 5.25, "LAK": 4.95, "HSE06": 5.44}, "η": {"r²SCAN": 0.27, "LAK": 0.26, "HSE06": 0.29}}, {"nucleus": "⁷¹Ga of atom 31", "is": "the nearest metal to an H on metal", "neighbours": "O at 1.89, 1.97, 1.99, 2.06 and 2.07 Å; H at 1.78 Å; nearest metal In at 3.10 Å", "from_the_defect_Å": 1.78, "in_the_perfect_film": "O at 1.85, 1.88, 1.92, 2.05 and 2.07 Å; nearest metal Ga at 3.19 Å", "moved_from_there_Å": 0.19, "in_the_perfect_film_in_r²SCAN": {"C_Q_MHz": -15.2, "η": 0.71}, "C_Q_MHz": {"r²SCAN": 14.4, "LAK": 14.9, "HSE06": 14.8}, "η": {"r²SCAN": 0.68, "LAK": 0.66, "HSE06": 0.69}}], "other_atoms_within_4_Å": {"columns": "the atom (and its neighbours), its distance from the defect in Å, C_Q in MHz in the perfect film in r²SCAN, the same here in r²SCAN, LAK and HSE06, and η here in r²SCAN", "rows": ["In 26 (5 O and 1 H, was 5 O) 2.02 194 229 227 240 0.81", "O 71 (In2Ga2, was In2Ga) 2.44 4.48 2.76 2.63 2.85 0.85", "O 128 (In2GaZn) 2.45 2.85 -1.55 -1.44 -1.69 0.97", "O 95 (In3) 2.54 4.84 -4.02 -3.88 4.14 0.96", "O 101 (In3Ga) 2.68 3.07 3.38 3.13 3.58 0.87", "O 153 (Ga3) 2.68 5.45 5.67 5.29 5.88 0.41", "In 25 (6 O) 2.71 164 174 173 182 0.15", "O 155 (In2GaZn) 2.85 3.61 4.04 3.81 4.23 0.29", "In 7 (6 O) 2.99 -277 -284 -283 -298 0.65", "Ga 48 (4 O) 3.04 13.9 -13.9 -13.9 -14.4 0.98", "O 109 (In2Ga) 3.18 4.56 5.04 4.60 5.32 0.44", "In 8 (5 O) 3.48 163 125 125 133 0.76", "Ga 54 (6 O, was 5 O) 3.65 -20.0 -17.8 -17.9 -18.4 0.24", "O 75 (In2Ga2) 3.67 -2.41 -2.46 -2.36 -2.54 0.43", "O 131 (InGa2) 3.74 5.78 5.70 5.33 5.92 0.81", "Ga 53 (4 O) 3.94 12.0 12.4 12.3 12.7 0.69", "Zn 67 (5 O) 3.96 -13.6 -9.7 -10.0 -10.0 0.91"]}, "run_times": ["r²SCAN ground state, with core levels and field gradients, in VASP, 2 runs (168 to 169 atoms): 394 to 775 s each on 16 vCPUs (AMD EPYC).", "LAK ground state, with core levels and field gradients, in VASP (169 atoms): 928 s on 16 vCPUs (AMD EPYC).", "HSE06 ground state, with core levels and field gradients, in VASP (169 atoms): 1,853 s on 16 vCPUs (AMD EPYC)."]}